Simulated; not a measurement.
{"formula": "CdBr2", "space_group": "R-3m", "property": "orbital make-up of the electronic states", "method": {"name": "r²SCAN+rVV10, with Löwdin's projections of the states", "program": "our DFT code", "known_error": "In our tests on 61 crystals, our DFT code and VASP agreed within 0.05 eV on a centre and 1 point on a share nine times in ten, but another choice of orbitals often changes a share by 10 to 60% of itself, and typically moves a centre by 0.1 eV, or by 0.3 for an early metal's d and 0.7 for a metal's p."}, "notes": ["Our DFT code projects the states on free atoms' orbitals, made orthogonal by Löwdin's method, and our own script averages over energy, so counts and shares are approximate.", "A shell's centre is the mean energy of the middle 80% of its filled states, over all its element's atoms, and its marks are the means around their 10% and 90% points. Its count includes its share of the bonds, so a formally empty shell has one too.", "In our tests against measurement (in arXiv:1505.05245 and arXiv:2007.11150), r²SCAN put the d states of Zn and Cd 1.6 to 3.2 eV too high.", "Energies are from the valence-band top, and states are counted down to −17 eV. A shell may have gaps between its marks, so its centre is a mean and needn't be a level. Weight in a distant band can pull a mark far out, and the centre too.", "The shares of the highest filled and the lowest empty state are means over any states that are degenerate with them. Those within 0.3 eV can differ, since a flatter band nearby can outweigh that state.", "These states are calculated without spin–orbit coupling, which would split Br 4p.", "The remaining notes are on the crystal's structure and ground state.", "The gap of a halide in r²SCAN+rVV10 is typically 25 to 35% too narrow, by our tests."], "caution": "Some of these results are doubtful; see the notes after them.", "structure": {"cell": {"a": 3.98, "c": 37.706}, "sites": [["Cd", "3a", 0, 0, 0], ["Cd", "3b", 0, 0, 0.5], ["Br", "6c", 0, 0, 0.1251], ["Br", "6c", 0, 0, 0.2918]], "relaxed_in": "r²SCAN+rVV10", "starting_structure": "a calculated one from the Open Quantum Materials Database"}, "values": {"filled_shells": {"Cd 4d": {"electrons_per_atom": 10.0, "centre_eV": -6.94, "lower_mark_eV": -7.1, "upper_mark_eV": -6.8}, "Br 4p": {"electrons_per_atom": 5.6, "centre_eV": -1.37, "lower_mark_eV": -3.2, "upper_mark_eV": -0.2}}, "shares_within_0.3_eV_of_the_valence_band_top_percent": {"Br 4p": 96, "Cd 4d": 4, "the rest": 1}, "shares_within_0.3_eV_of_the_conduction_band_bottom_percent": {"Br 4p": 23, "the rest": 77}, "shares_of_the_highest_filled_state_percent": {"Br 4p": 95, "Cd 4d": 5}, "shares_of_the_lowest_empty_state_percent": {"Br 4p": 20, "the rest": 80}}, "ground_state": {"method": "r²SCAN+rVV10", "program": "our DFT code", "energy_above_hull_meV_per_atom": 0, "magnetic_order": "none"}, "notes_on_the_results": {"notes": ["The rest of the states lies in shells that aren't named, such as most elements' outer s, or in no orbital, as between the atoms. At the conduction-band bottom it is so large that the named shells are a poor description. Most metals' empty p shells aren't projected on, so their neighbours' counts and shares take in part of that weight."]}, "run_times": {"this_property": ["Our DFT code, r²SCAN+rVV10 single point with density of states (6 atoms, 7×7×7 k-mesh, 16×16×16 k-mesh for the density of states): 15 s on 16 vCPUs (AMD EPYC)."]}}